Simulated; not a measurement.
{"formula": "Ag5BS4", "space_group": "Pmmn", "property": "Bader charges", "method": {"name": "r²SCAN, with Bader's analysis of the density", "program": "our DFT code", "known_error": "In our tests on over 100 crystals, our DFT code's and VASP's mean charges of an element differed by 0.01 e in the median, and by about 0.3 e at most, in perchlorates, where our DFT code's match a calculation with all the electrons."}, "notes": ["A Bader charge is not an oxidation state: in a salt it's usually smaller, and in an alloy it also counts how the atoms share the space.", "Our own script averages the atoms' charges, and gives any maximum of the density on a bond between two like atoms of a non-metal or metalloid to those atoms.", "Electrons between the atoms, as in an electride, count as an atom's unless the density has a maximum there.", "The remaining notes are on the crystal's structure and ground state.", "r²SCAN puts Cu's and Ag's filled d levels too high, so such a compound's gap is typically 0.6 to 1.1 eV too narrow, and can close."], "values": {"mean_charges_e": {"Ag": 0.38, "B": 1.62, "S": -0.88}, "mean_basin_volumes_Å3": {"Ag": 19.1, "B": 3.8, "S": 21.4}}, "structure": {"origin_choice": 2, "cell": {"a": 7.204, "b": 9.196, "c": 5.579}, "sites": [["Ag", "2a", 0.25, 0.25, 0.0794], ["Ag", "8g", 0.0472, 0.0813, 0.7173], ["B", "2b", 0.25, 0.75, 0.7939], ["S", "4e", 0.25, 0.578, 0.9928], ["S", "4f", 0.5167, 0.25, 0.3828]], "relaxed_in": "r²SCAN", "starting_structure": "a calculated one from the Alexandria database"}, "ground_state": {"method": "r²SCAN", "program": "our DFT code", "energy_above_hull_meV_per_atom": 26, "magnetic_order": "none"}, "run_times": {"this_property": ["Our DFT code, r²SCAN single point with Bader charges (20 atoms, 240 k-points): 22 s on 16 vCPUs (AMD EPYC)."]}}